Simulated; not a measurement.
{"formula": "Rb2S", "space_group": "P6_3/mmc", "property": "effective masses", "method": {"name": "r²SCAN+rVV10 without spin–orbit coupling or phonons, as the bare bands' conductivity masses, averaged over each edge's carriers at 300 K", "program": "The DFT code and BoltzTraP2 26.3.1", "known_error": "In our tests against HSE06 with spin–orbit coupling, r²SCAN's mean masses were 8% off for the electrons of 12 semiconductors and 13% off for the holes of nine, which were mostly too light."}, "notes": ["A carrier's mass is the harmonic mean over directions.", "The distance to the next band is the least at one k-point, among the states within 0.1 eV of the edge.", "The remaining notes are on the crystal's structure and ground state.", "A real form can lie above another if it is made at high pressure or temperature. DFT can also misrank two forms, as r²SCAN puts rutile above anatase, and hcp Co above bcc.", "The gap in r²SCAN+rVV10 is typically 20 to 30% too narrow, by our tests."], "structure": {"cell": {"a": 5.501, "c": 7.243}, "sites": [["Rb", "2a", 0, 0, 0], ["Rb", "2c", "1/3", "2/3", 0.25], ["S", "2d", "1/3", "2/3", 0.75]], "relaxed_in": "r²SCAN+rVV10", "starting_structure": "a calculated one from the Materials Project"}, "values": {"electron_mass_mₑ": 0.31, "electron_masses_by_direction_mₑ": {"in the ab plane": 0.3, "along c": 0.33}, "electron_density_of_states_mass_mₑ": 0.3, "effective_density_of_conduction_states_at_300_K_per_cm3": 4.2e+18, "conduction_bottom_at": "Γ", "distance_to_the_next_conduction_band_eV": 1.25, "hole_mass_mₑ": 0.98, "hole_masses_by_direction_mₑ": {"in the ab plane": 1.9, "along c": 0.5}, "hole_density_of_states_mass_mₑ": 1.1, "effective_density_of_valence_states_at_300_K_per_cm3": 2.9e+19, "valence_top_at": "Γ", "distance_to_the_next_valence_band_eV": 0.32}, "ground_state": {"method": "r²SCAN+rVV10", "program": "dft", "energy_above_hull_meV_per_atom": 29, "magnetic_order": "none"}, "notes_on_the_results": {"notes": ["The remaining notes are on the crystal's structure and ground state.", "The crystal lies 29 meV per atom above another structure of this formula, a measured one (COD 9009068) in space group Fm-3m."]}, "run_times": {"this_property": ["r²SCAN+rVV10 single point with band energies, 4 runs (6 atoms, 4×4×4 k-mesh): from 5 s (bands at 3 k-points) to 10 s (bands at 80 k-points) on 4 vCPUs (AMD EPYC), summing to 34 s.", "r²SCAN+rVV10 single point with band energies, 2 runs (6 atoms, 4×4×4 k-mesh, bands at 320 k-points): 6 to 9 s each on 16 vCPUs (AMD EPYC).", "BoltzTraP2, band interpolation and Boltzmann transport (6 atoms, 5 bands, 151 irreducible k-points): 12 s on 4 vCPUs (Intel Xeon).", "Together these used 7.1 vCPU-minutes."]}}